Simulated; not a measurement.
{"subject": "A step of wet etching: the Si–O bond of Si(OSiH₃)(OH)₂–OSiH₃, attacked in water by NH₂OH, by its O, with 3 further water molecules", "context": "The cluster is a free molecule that stands for one site of SiO₂, with no lattice to hold it. The etchant is met in hydroxylamine strippers. Clusters and etchants are crossed systematically, so this needn't be a workable etch, and one step's rate isn't a film's etch rate.", "cluster_smiles": "O[Si:1](O)(O[SiH3])[O:2][SiH3]", "etchant_smiles": "[OH:3]N", "numbered_atoms": "1 is the centre, 2 leaves it, and 3 or an atom like it attacks. Protons on N, O, S and halogens are free to move, so the names are of the starting forms.", "total_charge": 0, "method": {"search": "A learned potential (OrbMol-v2), with a correction for the solvent that we fitted to DFT, searched at random for the complexes, intermediates and saddles, with protons passing directly or by way of the other molecules. It kept only paths on which the named etchant breaks the named bond, though a water may bind the centre too, and which leave the cluster's other bonds whole. So an attack by another of the molecules, on another bond or on a capping group may be faster. Most of that search ran on a quicker network that we taught to copy the potential, which then refined the lowest. All structures are closed shells, so no path by way of radicals, or of the solid's own electrons and holes, was searched.", "structures_and_vibrations": "B3LYP-D4 in PySCF, in a C-PCM continuum of water with SMD's radii (but at least 2 Å for metals), then converged the lowest candidates, followed each saddle downhill to both its ends by relaxations in short steps, and gave the vibrations, by differences of its forces. Its basis is def2-SVP on H to F, and def2-TZVP on heavier atoms without the main groups' f functions, with diffuse functions on N, chalcogens and halogens. Every structure, vibration and energy here is from DFT or beyond. ", "energies": "Final energies are single points by PySCF, in the def2-TZVPD basis with density fitting, in SMD's continuum of water at 25 °C, with SMD18's radii for Br and I and at least 2 Å for each metal. Elements past Kr have def2's scalar-relativistic core potentials, and there is no other relativity, no spin–orbit coupling and no counterpoise correction. The second continuum is C-PCM, with 1.2 times the van der Waals radii (1.32 Å for H, and at least 2.4 Å for metals) and no surface tensions. The values in a vacuum are on the same structures. There most ions with two or more negative charges don't bind their last electrons, which only the basis holds in. CCSD(T) is a composite estimate of its basis limit in a vacuum, with ωB97M-V's solvation energy added: Hartree–Fock in quadruple zeta, MP2's correlation extrapolated from triple and quadruple zeta (both by PySCF), and Psi4's DLPNO-CCSD(T) less its local MP2 in triple zeta, with its normal cut-offs, but for a tight one on pairs and looser ones on triples. The bases are jun-cc-pV(n+d)Z for H, B to F and Al to Cl, cc-pwCVnZ for the d block, and aug-cc-pwCVnZ less its highest diffuse shell for the heavier p block, with core potentials from Cu on. The d block's outer cores and the heavier p block's d shells are correlated, and other cores are frozen. On 14 small reactions of ours, the local approximation was 0.014 eV (0.6% of their mean size) from canonical CCSD(T) on average, and at most 0.04 eV (3%), and bound every complex a little too weakly.", "charges_and_bond_orders": "Charges, Wiberg's bond orders (both in intrinsic atomic orbitals) and frontier levels are ωB97M-V's in SMD. Atoms are numbered by their lines in that point's own structure, and angles are in degrees.", "free_energies": "A free energy adds to each method's energy the zero-point and thermal terms of a rigid rotor and harmonic oscillator, with Grimme's free-rotor entropy for soft modes, at 1 mol/L. Each state is the lowest arrangement that was found for it, with no symmetry number or entropy of conformers, so values are for one bond. Changes of conformer and of hydrogen bonds, the moves of protons away from an intermediate's centre or within the reactants' and products' complexes, and a metal's uptake of water are all taken to be fast.", "barriers_and_rates": "The barrier is the largest rise in free energy along the path, from the separate reactants, their complex, or any intermediate that is reached before that rise's top. B3LYP-D4, with estimated thermal terms, judges which minima off the path are so reached. But where such a minimum seemed deep enough to raise the barrier, and its way in lay within about 30 kJ/mol of that top, ωB97M-V at 25 °C settles it for all methods. Every method's barrier is along the path that is lowest by ωB97M-V, which needn't be its own lowest. Rates are Eyring's, with no tunnelling or recrossing. The continuum is that of pure water at 25 °C at every temperature, which is a rough stand-in for a hot or concentrated bath, and its own entropy is counted in the energy. Bringing molecules together costs a gas's entropy here, so a barrier from the separate reactants probably grows too fast with temperature, by roughly 15 kJ/mol in 100 K, and these rates give no reliable activation energy."}, "known_errors": "These calculations missed their check against measurements, in every method. On 31 measured rates of molecules in water, ωB97M-V's barriers are 13 kJ/mol (17%) off on average, which is over a hundredfold in rate. It orders 49 of 53 clearly different pairs of molecules' rates rightly, but its differences are about as far off as the measured ones are large. Against 19 etch rates of Si, Ge and their compounds, each taken as one site's barrier, it's 27 kJ/mol (30%) off, and orders only 16 of 21 clear pairs rightly, so it doesn't predict selectivities. Its 22 activation energies are 30 kJ/mol (51%) too low on average. No molecule tested an oxidation, fluoride's attack on Si, or any bond of Si or Ge but Si–O, and nothing tested HfO₂, ZrO₂, a low-k film or any III–V compound but AlN. For Si–O bonds, ωB97M-V's barriers are 13 kJ/mol (19%) too high on average for four methylsiloxanes with H₃O⁺ and OH⁻, but 30 (30%) too low against six etch rates of silica. In our own tests, three new searches in place of the one, with an earlier and less thorough way of following them up, moved 102 barriers by 4 kJ/mol (6%) on average, 13 of them by over 10, and by at most 26. Converging and vibrating the structures again in a triple-zeta basis on every atom moved 21 smaller cases' barriers by 1.2 kJ/mol (1.4%) on average, and by at most 4. The forces leave out the grid's response. Adding it, on a finer grid, moved 34 structures' free energies by 0.3 kJ/mol on average (0.4% of a typical barrier), and by at most 3.", "separate_reactants": {"about": "The zero of every level is the cluster alone at 1 mol/L, and the etchant together with its waters at 1 mol/L, each in the continuum.", "cluster": {"centre": "Si2", "centre's_charge": 1.96, "centre's_neighbours": [{"atoms": "Si2–O6", "group": "O(Si), which leaves", "length_ang": 1.619, "bond_order": 0.73, "charge": -1.02, "hydrogen_bonds_accepted": 0}, {"atoms": "Si2–O1", "group": "OH", "length_ang": 1.633, "bond_order": 0.76, "charge": -0.91, "hydrogen_bonds_accepted": 0, "angle_from_the_leaving_atom": 105}, {"atoms": "Si2–O3", "group": "OH", "length_ang": 1.636, "bond_order": 0.75, "charge": -0.91, "hydrogen_bonds_accepted": 0, "angle_from_the_leaving_atom": 112}, {"atoms": "Si2–O4", "group": "O(Si)", "length_ang": 1.619, "bond_order": 0.72, "charge": -1.02, "hydrogen_bonds_accepted": 0, "angle_from_the_leaving_atom": 111}], "highest_filled_eV": -11.099, "lowest_empty_eV": 0.637, "imaginary_modes_counted_as_real_per_cm": ["16i"]}, "etchant_with_its_waters": {"molecules": "H₃NO + 3 H₂O", "highest_filled_eV": -10.059}}, "mechanism": "associative: the centre takes a new group, and the bond breaks afterwards", "lowest_path_found": [{"point": "the reactants' complex", "molecules": "Si₃H₈O₄ + H₃NO + 3 H₂O", "free_energy_at_25_C_kJ_per_mol": {"ωB97M-V": 24.6, "PBE0-D3(BJ)": 14.0, "r²SCAN-D4": 12.4, "LC-ωPBE-D3(BJ)": 21.7, "ωB97M-V in C-PCM": 30.8}, "energy_without_thermal_terms_by_ωB97M-V_kJ_per_mol": -43.8, "centre": "Si2", "centre's_charge": 1.92, "centre's_neighbours": [{"atoms": "Si2–O6", "group": "O(Si), which leaves", "length_ang": 1.651, "bond_order": 0.67, "charge": -1.02, "hydrogen_bonds_accepted": 1}, {"atoms": "Si2–O1", "group": "OH", "length_ang": 1.627, "bond_order": 0.78, "charge": -0.94, "hydrogen_bonds_accepted": 0, "angle_from_the_leaving_atom": 108}, {"atoms": "Si2–O3", "group": "OH", "length_ang": 1.616, "bond_order": 0.81, "charge": -0.96, "hydrogen_bonds_accepted": 0, "angle_from_the_leaving_atom": 110}, {"atoms": "Si2–O4", "group": "O(Si)", "length_ang": 1.625, "bond_order": 0.72, "charge": -1.02, "hydrogen_bonds_accepted": 0, "angle_from_the_leaving_atom": 109}]}, {"point": "saddle 1", "what": "Between the two ends of its descents, Si2–O8 forms.", "unstable_mode_per_cm": "116i", "that_mode_mostly_changes": ["Si2–O8"], "free_energy_at_25_C_kJ_per_mol": {"ωB97M-V": 45.1, "PBE0-D3(BJ)": 45.4, "r²SCAN-D4": 39.6, "LC-ωPBE-D3(BJ)": 46.2, "ωB97M-V in C-PCM": 53.8}, "energy_without_thermal_terms_by_ωB97M-V_kJ_per_mol": -24.4, "centre": "Si2", "centre's_charge": 1.89, "centre's_neighbours": [{"atoms": "Si2–O6", "group": "O(Si), which leaves", "length_ang": 1.648, "bond_order": 0.68, "charge": -1.02, "hydrogen_bonds_accepted": 0}, {"atoms": "Si2–O1", "group": "OH", "length_ang": 1.645, "bond_order": 0.75, "charge": -0.9, "hydrogen_bonds_accepted": 0, "angle_from_the_leaving_atom": 115}, {"atoms": "Si2–O3", "group": "OH", "length_ang": 1.647, "bond_order": 0.74, "charge": -0.91, "hydrogen_bonds_accepted": 0, "angle_from_the_leaving_atom": 116}, {"atoms": "Si2–O4", "group": "O(Si)", "length_ang": 1.66, "bond_order": 0.65, "charge": -1.03, "hydrogen_bonds_accepted": 0, "angle_from_the_leaving_atom": 102}, {"atoms": "Si2–O8", "group": "O(N)", "length_ang": 2.375, "bond_order": 0.19, "charge": -0.66, "hydrogen_bonds_accepted": 1, "angle_from_the_leaving_atom": 81}]}, {"point": "intermediate 1", "what": "an adduct", "molecules": "Si₃H₁₁NO₅ + 3 H₂O", "free_energy_at_25_C_kJ_per_mol": {"ωB97M-V": 37.1, "PBE0-D3(BJ)": 39.0, "r²SCAN-D4": 32.5, "LC-ωPBE-D3(BJ)": 38.3, "ωB97M-V in C-PCM": 41.1}, "energy_without_thermal_terms_by_ωB97M-V_kJ_per_mol": -41.8, "centre": "Si2", "centre's_charge": 1.85, "centre's_neighbours": [{"atoms": "Si2–O6", "group": "O(Si), which leaves", "length_ang": 1.722, "bond_order": 0.57, "charge": -1.03, "hydrogen_bonds_accepted": 0}, {"atoms": "Si2–O1", "group": "OH", "length_ang": 1.673, "bond_order": 0.71, "charge": -0.9, "hydrogen_bonds_accepted": 0, "angle_from_the_leaving_atom": 92}, {"atoms": "Si2–O3", "group": "OH", "length_ang": 1.677, "bond_order": 0.69, "charge": -0.89, "hydrogen_bonds_accepted": 1, "angle_from_the_leaving_atom": 92}, {"atoms": "Si2–O4", "group": "O(Si)", "length_ang": 1.682, "bond_order": 0.64, "charge": -1.02, "hydrogen_bonds_accepted": 0, "angle_from_the_leaving_atom": 93}, {"atoms": "Si2–O8", "group": "O(N)", "length_ang": 1.888, "bond_order": 0.45, "charge": -0.64, "hydrogen_bonds_accepted": 0, "angle_from_the_leaving_atom": 176}]}, {"point": "saddle 2", "what": "Between the two ends of its descents, Si2–O6 breaks.", "unstable_mode_per_cm": "202i", "that_mode_mostly_changes": ["Si2–O6"], "free_energy_at_25_C_kJ_per_mol": {"ωB97M-V": 92.6, "PBE0-D3(BJ)": 88.1, "r²SCAN-D4": 81.6, "LC-ωPBE-D3(BJ)": 90.4, "ωB97M-V in C-PCM": 97.7}, "energy_without_thermal_terms_by_ωB97M-V_kJ_per_mol": 23.7, "centre": "Si2", "centre's_charge": 1.89, "centre's_neighbours": [{"atoms": "Si2–O6", "group": "O(Si), which leaves", "length_ang": 2.346, "bond_order": 0.21, "charge": -1.03, "hydrogen_bonds_accepted": 2}, {"atoms": "Si2–O1", "group": "OH", "length_ang": 1.664, "bond_order": 0.69, "charge": -0.92, "hydrogen_bonds_accepted": 0, "angle_from_the_leaving_atom": 172}, {"atoms": "Si2–O3", "group": "OH", "length_ang": 1.639, "bond_order": 0.76, "charge": -0.9, "hydrogen_bonds_accepted": 0, "angle_from_the_leaving_atom": 79}, {"atoms": "Si2–O4", "group": "O(Si)", "length_ang": 1.627, "bond_order": 0.7, "charge": -1.01, "hydrogen_bonds_accepted": 0, "angle_from_the_leaving_atom": 82}, {"atoms": "Si2–O8", "group": "O(N)", "length_ang": 1.7, "bond_order": 0.64, "charge": -0.61, "hydrogen_bonds_accepted": 0, "angle_from_the_leaving_atom": 82}]}, {"point": "the products' complex", "molecules": "Si₂H₇NO₄ + SiH₄O + 3 H₂O", "free_energy_at_25_C_kJ_per_mol": {"ωB97M-V": 43.0, "PBE0-D3(BJ)": 38.5, "r²SCAN-D4": 34.9, "LC-ωPBE-D3(BJ)": 44.1, "ωB97M-V in C-PCM": 48.3}, "energy_without_thermal_terms_by_ωB97M-V_kJ_per_mol": -18.5, "centre": "Si2", "centre's_charge": 1.94, "centre's_neighbours": [{"atoms": "Si2–O6", "group": "OH(Si), which leaves", "length_ang": 3.77, "bond_order": 0, "charge": -0.91, "hydrogen_bonds_accepted": 1}, {"atoms": "Si2–O1", "group": "OH", "length_ang": 1.618, "bond_order": 0.8, "charge": -0.94, "hydrogen_bonds_accepted": 0}, {"atoms": "Si2–O3", "group": "OH", "length_ang": 1.615, "bond_order": 0.8, "charge": -0.94, "hydrogen_bonds_accepted": 0}, {"atoms": "Si2–O4", "group": "O(Si)", "length_ang": 1.621, "bond_order": 0.73, "charge": -1.02, "hydrogen_bonds_accepted": 0}, {"atoms": "Si2–O8", "group": "O(N)", "length_ang": 1.678, "bond_order": 0.63, "charge": -0.63, "hydrogen_bonds_accepted": 1}]}], "barrier": {"at_25_C_kJ_per_mol": {"ωB97M-V": 92.6, "PBE0-D3(BJ)": 88.1, "r²SCAN-D4": 81.6, "LC-ωPBE-D3(BJ)": 90.4, "ωB97M-V in C-PCM": 97.7}, "range_over_the_methods_kJ_per_mol": 16.1, "that_range_as_percent_of_ωB97M-V's_barrier": 17, "by_ωB97M-V_it_runs": "from the separate reactants to saddle 2", "its_parts_by_ωB97M-V_kJ_per_mol": {"energy_in_a_vacuum": 46.5, "the_continuum": -22.8, "zero_point_energy": 9.7, "thermal_enthalpy": -3.2, "minus_T_times_entropy": 62.4}, "the_same_rise_by_the_structures'_B3LYP-D4_kJ_per_mol": 92.7}, "rates": [{"celsius": 25, "barrier_by_ωB97M-V_kJ_per_mol": 92.6, "log10_of_the_rate_per_second_with_1_mol_per_L_of_etchant": {"ωB97M-V": -3.4, "PBE0-D3(BJ)": -2.6, "r²SCAN-D4": -1.5, "LC-ωPBE-D3(BJ)": -3.0, "ωB97M-V in C-PCM": -4.3}, "log10_of_the_dilute_rate_constant_from_the_separate_reactants_by_ωB97M-V_L_per_mol_s": -3.4}, {"celsius": 80, "barrier_by_ωB97M-V_kJ_per_mol": 104.2, "log10_of_the_rate_per_second_with_1_mol_per_L_of_etchant": {"ωB97M-V": -2.5, "PBE0-D3(BJ)": -1.9, "r²SCAN-D4": -0.9, "LC-ωPBE-D3(BJ)": -2.2, "ωB97M-V in C-PCM": -3.3}}], "net_reaction": {"about": "That bond's reaction with the neutral reagent, between separate molecules in the continuum with no explicit water, each at 1 mol/L but for water, which is pure. Against eight measured equilibria, ωB97M-V's net reactions are 28 kJ/mol (109%) too favourable for the four in which HF replaces a borate's OH, and 6 (47%) off on average for the rest.", "smiles": "NO + O[Si](O)(O[SiH3])O[SiH3] >> NO[Si](O)(O)O[SiH3] + O[SiH3]", "free_energy_at_25_C_kJ_per_mol": {"ωB97M-V": 19.2, "PBE0-D3(BJ)": 21.9, "r²SCAN-D4": 18.2, "LC-ωPBE-D3(BJ)": 23.4, "CCSD(T)": 20.8, "ωB97M-V in C-PCM": 23.0}, "energy_without_thermal_terms_by_ωB97M-V_kJ_per_mol": 18.5}, "other_saddles_or_held_points": {"about": "These are the structures' own B3LYP-D4 energies, with no thermal terms, above the reactants' complex. None is on the paths above.", "list": [{"between": ["the reactants' complex", "an adduct"], "is_a_saddle": true, "energy_kJ_per_mol": 48.8, "changing_bonds_ang": ["Si–N 2.56"]}, {"between": ["intermediate 1", "an adduct"], "is_a_saddle": true, "energy_kJ_per_mol": 74.9, "changing_bonds_ang": ["O–H 1.18", "N–H 1.30"]}, {"between": ["intermediate 1", "an adduct"], "is_a_saddle": true, "energy_kJ_per_mol": 77.9, "changing_bonds_ang": ["O–H 1.17", "O–H 1.25"]}, {"between": ["the products' complex", "an adduct"], "is_a_saddle": true, "energy_kJ_per_mol": 78.8, "changing_bonds_ang": ["Si–O 2.22"]}, {"between": ["the reactants' complex", "an adduct"], "is_a_saddle": true, "energy_kJ_per_mol": 99.1, "changing_bonds_ang": ["Si–O 1.93", "O–H 1.55", "O–H 1.19", "O–H 1.23", "O–H 1.02"]}, {"between": ["the products' complex", "an adduct"], "is_a_saddle": true, "energy_kJ_per_mol": 99.4, "changing_bonds_ang": ["Si–O 2.30"]}, {"between": ["an adduct", "an adduct"], "is_a_saddle": true, "energy_kJ_per_mol": 101.3, "changing_bonds_ang": ["O–H 1.31", "N–H 1.21"]}, {"between": ["intermediate 1", "an adduct"], "is_a_saddle": true, "energy_kJ_per_mol": 103.1, "changing_bonds_ang": ["O–H 1.54", "O–H 1.29", "O–H 1.14", "O–H 1.04", "O–H 1.03", "O–H 1.50"]}]}, "starts_in_the_search": 9762, "series": ["Si–OSiH₃, with OH or OSiH₃ on the centre, in which what changes is the number of OSiH₃ groups on the centre", "Si(OSiH₃)–OSiH₃, with OH or F on the centre, in which what changes is the number of F groups on the centre", "Si(OSiH₃)(OH)₂–OSiH₃ with each etchant"], "structures_ang": {"the separate cluster": ["O -2.441 0.734 0.450", "Si -0.810 0.674 0.385", "O -0.113 2.071 0.872", "O -0.294 0.429 -1.129", "Si 0.935 0.482 -2.228", "O -0.396 -0.566 1.340", "Si 0.429 -1.984 1.510", "H -2.897 1.464 0.005", "H -0.295 2.407 1.763", "H 0.892 1.777 -2.947", "H 2.237 0.339 -1.533", "H 0.745 -0.633 -3.183", "H 1.373 -1.848 2.644", "H 1.174 -2.278 0.263", "H -0.540 -3.069 1.789"], "the reactants' complex": ["O 1.064 1.279 1.159", "Si 1.268 0.418 -0.206", "O 0.358 0.905 -1.449", "O 2.824 0.567 -0.647", "Si 4.409 0.343 -0.265", "O 0.964 -1.169 0.132", "Si 1.213 -2.665 -0.536", "O -2.158 0.457 -1.584", "N -2.532 -0.803 -1.122", "O -1.625 -1.083 1.533", "O -2.997 2.366 0.042", "O -1.446 1.613 2.083", "H 0.151 1.438 1.516", "H -0.645 0.690 -1.482", "H 5.179 0.266 -1.528", "H 4.894 1.483 0.548", "H 4.572 -0.916 0.502", "H 2.553 -2.716 -1.168", "H 0.169 -2.932 -1.555", "H 1.119 -3.663 0.552", "H -2.705 1.648 -0.601", "H -2.257 -0.946 -0.115", "H -3.551 -0.932 -1.200", "H -0.691 -1.238 1.300", "H -2.088 -1.548 -1.680", "H -1.628 2.098 2.901", "H -2.740 3.202 -0.375", "H -1.633 -0.155 1.865", "H -2.043 1.994 1.379"], "saddle 1": ["O 0.475 0.855 0.928", "Si 0.975 0.192 -0.492", "O 0.890 1.081 -1.877", "O 2.615 0.217 -0.234", "Si 4.018 0.652 -0.958", "O 0.684 -1.421 -0.651", "Si 1.601 -2.787 -0.496", "O -1.359 0.265 -0.921", "N -2.014 -0.932 -0.663", "O -2.364 -0.941 2.120", "O -2.682 2.384 -0.056", "O -2.428 1.755 2.571", "H -0.489 0.931 1.000", "H -0.009 1.107 -2.244", "H 4.119 2.130 -1.071", "H 5.138 0.152 -0.125", "H 4.121 0.062 -2.316", "H 2.136 -2.902 0.881", "H 2.726 -2.773 -1.461", "H 0.712 -3.936 -0.783", "H -2.168 3.151 -0.350", "H -2.240 -1.017 0.361", "H -2.882 -1.008 -1.212", "H -1.553 -1.305 2.505", "H -1.393 -1.717 -0.913", "H -1.590 2.115 2.900", "H -2.196 1.585 -0.424", "H -2.344 0.025 2.345", "H -2.500 2.079 1.635"], "intermediate 1": ["O -2.448 -0.155 -1.622", "Si -1.083 0.008 -0.668", "O 0.286 -0.915 -0.960", "O -1.037 0.914 0.749", "Si -0.469 2.433 1.039", "O -0.487 1.307 -1.629", "Si -1.000 2.194 -2.893", "O -1.856 -1.374 0.361", "N -1.381 -1.538 1.659", "O 2.708 0.235 -0.482", "O 0.900 -2.908 0.912", "O 3.225 -1.626 1.460", "H -3.088 -0.811 -1.312", "H 0.385 -1.748 -0.453", "H -0.647 2.674 2.492", "H 0.974 2.557 0.716", "H -1.230 3.463 0.292", "H 0.007 3.258 -3.148", "H -2.307 2.854 -2.632", "H -1.135 1.382 -4.133", "H 1.012 -3.868 0.858", "H -2.101 -2.003 2.227", "H -1.176 -0.606 2.062", "H 2.543 1.128 -0.141", "H 1.810 -0.115 -0.715", "H 1.781 -2.529 1.169", "H -0.509 -2.122 1.648", "H 3.222 -1.205 2.332", "H 3.101 -0.885 0.813"], "saddle 2": ["O 0.753 -2.754 1.015", "Si 0.138 -1.453 0.181", "O -1.328 -1.453 0.912", "O 0.251 -1.851 -1.393", "Si 0.694 -2.902 -2.574", "O -0.806 0.498 -0.718", "Si -1.358 0.500 -2.248", "O 1.354 -0.370 0.672", "N 1.505 0.919 0.152", "O 1.756 2.284 2.522", "O -1.978 2.033 1.111", "O -0.628 1.263 3.344", "H 1.670 -3.000 0.830", "H -1.892 -0.730 0.597", "H 1.066 -4.213 -1.987", "H -0.447 -3.076 -3.502", "H 1.852 -2.341 -3.308", "H -2.119 1.757 -2.515", "H -2.287 -0.633 -2.522", "H -0.266 0.437 -3.261", "H 1.659 1.567 0.973", "H 2.315 0.934 -0.481", "H 0.589 1.120 -0.366", "H 1.659 3.248 2.504", "H 0.908 1.942 2.909", "H -1.767 2.958 0.913", "H -1.549 1.501 0.381", "H -0.584 0.295 3.316", "H -1.161 1.518 2.545"], "the products' complex": ["O 1.856 0.614 0.584", "Si 0.735 0.560 -0.581", "O 1.085 1.513 -1.837", "O 0.535 -0.963 -1.100", "Si 0.083 -1.967 -2.328", "O -0.456 -1.924 1.994", "Si -1.207 -3.239 1.327", "O -0.723 1.150 0.003", "N -1.249 0.541 1.191", "O -1.289 3.876 -0.163", "O 2.235 -1.546 2.082", "O 1.069 4.157 -1.521", "H 2.055 -0.197 1.135", "H 1.121 2.508 -1.745", "H 0.901 -1.679 -3.531", "H 0.315 -3.358 -1.882", "H -1.351 -1.768 -2.644", "H -2.184 -3.820 2.282", "H -1.920 -2.847 0.086", "H -0.174 -4.256 1.018", "H -0.739 -1.002 1.685", "H -1.110 1.232 1.937", "H -2.260 0.501 1.026", "H -1.152 2.906 -0.069", "H -1.274 4.221 0.743", "H 2.680 -2.258 1.597", "H 1.280 -1.804 2.105", "H 0.205 4.212 -1.041", "H 0.932 4.636 -2.353"]}, "run_times": ["search by a learned potential (OrbMol-v2) plus a model of solvation (29 atoms): 936 s on 32 vCPUs (AMD EPYC).", "convergence of saddles, with the descents to their ends, by B3LYP-D4 in C-PCM water, in PySCF, 16 runs (29 atoms): 82 to 3,532 s each on 8 vCPUs (AMD EPYC, Intel Xeon).", "relaxation of the lowest candidates by B3LYP-D4 in C-PCM water, in PySCF, 3 runs (29 atoms): 374 to 625 s each on 8 vCPUs (AMD EPYC).", "vibrations by B3LYP-D4 in C-PCM water, in PySCF, 5 runs (29 atoms): 595 to 1,144 s each on 32 vCPUs (AMD EPYC, Intel Xeon).", "def2-TZVPD single points in PySCF, in four functionals in SMD water, and in ωB97M-V also in C-PCM and a vacuum, 10 runs (29 atoms): 502 to 1,120 s each on 8 vCPUs (AMD EPYC, Intel Xeon).", "search by a learned potential (OrbMol-v2) plus a model of solvation, 3 runs (14 to 15 atoms): 117 to 363 s each on 16 vCPUs (AMD EPYC, Intel Xeon).", "relaxation of the lowest candidates by B3LYP-D4 in C-PCM water, in PySCF, 5 runs (5 to 15 atoms): 17 to 315 s each on 4 vCPUs (AMD EPYC, Intel Xeon).", "vibrations by B3LYP-D4 in C-PCM water, in PySCF, 2 runs (14 to 15 atoms): 122 to 145 s each on 16 vCPUs (AMD EPYC).", "vibrations by B3LYP-D4 in C-PCM water, in PySCF, 3 runs (5 to 14 atoms): 15 to 194 s each on 4 vCPUs (AMD EPYC, Intel Xeon).", "search by a learned potential (OrbMol-v2) plus a model of solvation, 2 runs (5 to 6 atoms): 18 to 72 s each on 4 vCPUs (AMD EPYC).", "def2-TZVPD single points in PySCF, in four functionals in SMD water, and in ωB97M-V also in C-PCM and a vacuum, 5 runs (5 to 15 atoms): 28 to 253 s each on 4 vCPUs (AMD EPYC)."]}